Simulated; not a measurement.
{"formula": "K3HBrCl", "space_group": "P2_1/m", "property": "spin–orbit splittings at the band edges", "method": {"name": "r²SCAN with spin–orbit coupling", "program": "dft", "known_error": "In our tests on 11 semiconductors with no atom heavier than tellurium, r²SCAN's split-off energies were typically 5% under the measured ones (in Carrier and Wei, arXiv:cond-mat/0403409), while its gaps are usually too narrow, and its spin splittings have had only one test against measurement (Sakano et al., arXiv:1205.3005)."}, "notes": ["The bands, and so the gap, were made self-consistent with spin–orbit coupling, with no atom moved.", "The crystal has an inversion, which with time reversal keeps every level twofold, so no band's spins are split.", "Coordinates of k are in the reciprocal axes of the conventional cell.", "The remaining notes are on the crystal's structure and ground state.", "The gap in r²SCAN+rVV10 is typically 20 to 30% too narrow, by our tests."], "values": {"r²SCAN_gap_without_the_coupling_eV": 4.17, "r²SCAN_gap_with_the_coupling_eV": 4.17, "valence_top_at": "near k = (0, 0.38, 0)", "conduction_bottom_at": "near k = (0.21, 0, −0.25)", "valence_spin_splitting_meV": 0, "valence_spin_splitting_coefficient_α_eV_Å": 0, "conduction_spin_splitting_meV": 0, "conduction_spin_splitting_coefficient_α_eV_Å": 0}, "structure": {"cell": {"a": 7.483, "b": 4.34, "c": 11.081, "beta": 101.8}, "sites": [["K", "2e", 0.0417, 0.25, 0.1723], ["K", "2e", 0.2199, 0.25, 0.5183], ["K", "2e", 0.5632, 0.25, 0.1752], ["H", "2e", 0.8693, 0.25, 0.3612], ["Br", "2e", 0.6517, 0.25, 0.6824], ["Cl", "2e", 0.2369, 0.25, 0.9503]], "relaxed_in": "r²SCAN+rVV10", "starting_structure": "a calculated one from the Alexandria database"}, "ground_state": {"method": "r²SCAN+rVV10", "program": "dft", "energy_above_hull_meV_per_atom": 23, "magnetic_order": "none"}, "notes_on_the_results": {"notes": ["Without the coupling, neither edge is a threefold level that lies clear of the other bands, so no split-off energy is given."]}, "run_times": {"this_property": ["r²SCAN single point, 2 runs (12 atoms): 10 s (30 k-points) and 24 s (120 k-points) on 4 vCPUs (Intel Xeon).", "r²SCAN single point with band energies (12 atoms, 30 k-points, bands at 85 k-points): 16 s on 16 vCPUs (Intel Xeon).", "r²SCAN single point with band energies (12 atoms, 30 k-points, bands at 20 k-points): 10 s on 4 vCPUs (Intel Xeon).", "r²SCAN+SOC single point with band energies (12 atoms, 30 k-points, with a search for the band edges over many further k-points): 16 s on 16 vCPUs (Intel Xeon).", "Together these used 11 vCPU-minutes."]}}